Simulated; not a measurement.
{"formula": "CdS", "space_group": "F-43m", "property": "a dopant's or impurity's charge states, levels and formation energy", "of": {"defect": "interstitial As"}, "series": ["Guests between the atoms in CdS (F-43m)", "As between the atoms in different crystals"], "results": {"r²SCAN": {"method": {"name": "r²SCAN supercell at one k-point, searched from several starting structures in PBEsol, corrected for its size, and set against HSE06's band edges, with the energies of the states that are stable or nearly so from a larger supercell of 128 atoms", "program": "VASP 6.6.1 for the supercells and the alignment of the band edges, and our DFT code for the host's permittivities, gap in HSE06 and competing phases, with our own scripts for the search, the relaxations and the size correction", "known_error": "As it's run here, against 10 measured levels of interstitials (all in Si or Ge), this method was 0.08 eV off on average, or 7% of the gap (18% at worst), where guessing mid-gap is 27% off. Any that it didn't find in the gap (2) count as at its edge. That passed our mark. The tests of the method as it's run here weren't blind: the calculation, and our rules for which values count, were refined after results on those cases had been seen, though nothing was fitted to them. Formation energies were checked only for 8 interstitial 3d metals in Si, and were 0.43 eV (16%) from measured ones on average, and mostly too low.", "formation_energies": "They are VASP's, all lowered by 0.05 eV, which is our DFT code's difference from it on single points at a charge of +1, each with its own elements. That is because VASP's PAW files here are lighter."}, "values": {"host_band_gap_in_HSE06_eV": 2.11, "stable_charges": [3, 2, 1, 0, -1], "further_charges_may_be_stable": true, "transition_levels": [{"charges": "+3/+2", "above_valence_band_eV": 0.64, "below_conduction_band_eV": 1.46}, {"charges": "+2/+1", "above_valence_band_eV": 0.77, "below_conduction_band_eV": 1.34}, {"charges": "+1/0", "above_valence_band_eV": 1.49, "below_conduction_band_eV": 0.62}, {"charges": "0/-1", "above_valence_band_eV": 1.9, "below_conduction_band_eV": 0.21}], "formation_energy_with_fermi_level_at_valence_band_top_eV": {"+3": 0.1, "+2": 0.75, "+1": 1.51, "0": 3.0, "-1": 4.89}, "formation_energy_with_fermi_level_in_mid_gap_eV": 2.57, "growth_for_these_energies": {"favours_the_defect": "most", "chemical_potentials_from_elements_at_0_K_eV": {"As": 0.0}, "in_equilibrium_with": ["elemental As"]}, "unpaired_electrons": {"+3": 0, "+2": 1, "+1": 0, "0": 1, "-1": 0}}, "bader_charges": {"method": "Bader's partition of r²SCAN's density in our DFT code, on VASP's structures and spins, in units of e. They are usually much smaller than formal charges.", "by_the_cell's_charge": {"+3": {"guest": 0.91, "nearest_neighbours": [{"element": "S", "count": 3, "mean_charge": -0.77, "in_the_perfect_crystal": -0.94}]}, "+2": {"guest": 0.53, "nearest_neighbours": [{"element": "Cd", "count": 1, "mean_charge": 0.84, "in_the_perfect_crystal": 0.94}, {"element": "S", "count": 2, "mean_charge": -0.78, "in_the_perfect_crystal": -0.94}]}, "+1": {"guest": 0.27, "nearest_neighbours": [{"element": "Cd", "count": 1, "mean_charge": 0.77, "in_the_perfect_crystal": 0.94}, {"element": "S", "count": 2, "mean_charge": -0.81, "in_the_perfect_crystal": -0.94}]}, "0": {"guest": -0.11, "nearest_neighbours": [{"element": "Cd", "count": 2, "mean_charge": 0.84, "in_the_perfect_crystal": 0.94}, {"element": "S", "count": 1, "mean_charge": -0.76, "in_the_perfect_crystal": -0.94}]}, "−1": {"guest": -0.25, "nearest_neighbours": [{"element": "Cd", "count": 3, "mean_charge": 0.81, "in_the_perfect_crystal": 0.94}, {"element": "S", "count": 1, "mean_charge": -0.85, "in_the_perfect_crystal": -0.94}]}}}, "second_code": {"method": "Our DFT code repeated the stable states in r²SCAN as single points on VASP's structures and spins, with its own PAW files and its own energies of the elements. It then searched each for a lower electronic state, with the spin free and the atoms held. The structures, the band edges, any change in a larger supercell and any hydrogen-like estimate are taken from the first calculation, so those aren't checked.", "levels_above_valence_band": {"(+3/+2)": {"VASP_eV": 0.64, "dft_eV": 0.65, "difference_as_percent_of_the_gap": 0.4}, "(+2/+1)": {"VASP_eV": 0.77, "dft_eV": 0.78, "difference_as_percent_of_the_gap": 0.6}, "(+1/0)": {"VASP_eV": 1.49, "dft_eV": 1.51, "difference_as_percent_of_the_gap": 1.0}, "(0/−1)": {"VASP_eV": 1.9, "dft_eV": 1.9, "difference_as_percent_of_the_gap": 0.3}}, "formation_energy_from_the_elements_in_mid_gap": {"VASP_eV": 2.62, "dft_eV": 2.57, "difference_as_percent": -1.9}, "search_by_charge": {"+3": "It found no state more than 0.05 eV lower.", "+2": "It found no state more than 0.05 eV lower.", "+1": "It found no state more than 0.05 eV lower.", "0": "It found no state more than 0.05 eV lower.", "−1": "It found no state more than 0.05 eV lower."}}, "g0w0": {"method": "Our DFT code ran G₀W₀ from r²SCAN, without spin–orbit coupling, on the host's own cell, with a k-mesh of 4×4×4, and on the defect's closed shells, with the supercell's 54 sites and one k-point. A closed shell's quasiparticle gives the level with the atoms held, and our own code corrects that for the cell's size, taking its charge as a point. VASP's energy of the relaxation that follows is added where an electron leaves, and subtracted where one arrives. A level that takes several electrons at once is the mean of its steps. These levels weren't converged in the cell's size or checked against measurements, and a d or f level can depend strongly on the functional from which G₀W₀ starts.", "host's_gap_eV": 2.37, "levels": {"(+3/+2)": {"r²SCAN's_level_as_percent_of_HSE06's_gap": 31, "G₀W₀'s_level_above_its_valence_band_eV": 0.77, "as_percent_of_its_gap": 32, "steps": [{"from_charge": 3, "to_charge": 2, "G₀W₀'s_level_with_the_atoms_held_eV": 2.1, "r²SCAN's_relaxation_energy_eV": 1.19, "change_in_a_larger_supercell_eV": -0.14}]}, "(+2/+1)": {"r²SCAN's_level_as_percent_of_HSE06's_gap": 36, "G₀W₀'s_level_above_its_valence_band_eV": 0.99, "as_percent_of_its_gap": 42, "steps": [{"from_charge": 1, "to_charge": 2, "G₀W₀'s_level_with_the_atoms_held_eV": 0.49, "r²SCAN's_relaxation_energy_eV": 0.49, "change_in_a_larger_supercell_eV": 0.01}]}, "(0/−1)": {"r²SCAN's_level_as_percent_of_HSE06's_gap": 90, "G₀W₀'s_level_above_its_valence_band_eV": 2.11, "as_percent_of_its_gap": 89, "steps": [{"from_charge": -1, "to_charge": 0, "G₀W₀'s_level_with_the_atoms_held_eV": 1.44, "r²SCAN's_relaxation_energy_eV": 0.65, "doubt": "Relaxed from its copy nearest the initial structure, the final state lies 0.08 eV higher in this supercell, so the relaxation energy is unsure by at least that difference.", "change_in_a_larger_supercell_eV": 0.02}]}}}}, "HSE06": {"method": {"name": "HSE06 supercell at one k-point, with the atoms relaxed from where r²SCAN left them after a search in PBEsol, and corrected for its size, with r²SCAN's changes of energy in a larger supercell of 128 atoms", "program": "Our DFT code, after the semilocal runs in VASP 6.6.1, with our own scripts for the search, the relaxations and the size correction", "known_error": "As it's run here, against 9 measured levels of interstitials (all in Si or Ge), this method was 0.13 eV off on average, or 12% of the gap (28% at worst), where guessing mid-gap is 26% off. Any that it didn't find in the gap (2) count as at its edge. That missed our pass mark, since it lacked over a fifth of the levels. It gave no value for 1 more. The tests of the method as it's run here weren't blind: the calculation, and our rules for which values count, were refined after results on those cases had been seen, though nothing was fitted to them."}, "values": {"host_band_gap_eV": 2.11, "stable_charges": [3, 1, 0, -1], "further_charges_may_be_stable": true, "transition_levels": [{"charges": "+3/+1", "above_valence_band_eV": 0.75, "below_conduction_band_eV": 1.36}, {"charges": "+1/0", "above_valence_band_eV": 1.55, "below_conduction_band_eV": 0.55}, {"charges": "0/-1", "above_valence_band_eV": 1.97, "below_conduction_band_eV": 0.13}]}}, "DD-RSH-CAM": {"method": {"name": "DD-RSH-CAM supercell at one k-point, with the atoms relaxed from where r²SCAN left them after a search in PBEsol, and corrected for its size, with r²SCAN's changes of energy in a larger supercell of 128 atoms", "program": "Our DFT code, after the semilocal runs in VASP 6.6.1, with our own scripts for the search, the relaxations and the size correction", "known_error": "As it's run here, against 9 measured levels of interstitials (all in Si or Ge), this method was 0.23 eV off on average, or 20% of the gap (54% at worst), and mostly too high, where guessing mid-gap is 26% off. Any that it didn't find in the gap (2) count as at its edge. That missed our pass mark, since it lacked over a fifth of the levels. It gave no value for 1 more. The tests of the method as it's run here weren't blind: the calculation, and our rules for which values count, were refined after results on those cases had been seen, though nothing was fitted to them."}, "values": {"host_band_gap_eV": 2.68, "stable_charges": [3, 1, 0, -1], "further_charges_may_be_stable": true, "transition_levels": [{"charges": "+3/+1", "above_valence_band_eV": 1.13, "below_conduction_band_eV": 1.55}, {"charges": "+1/0", "above_valence_band_eV": 1.94, "below_conduction_band_eV": 0.74}, {"charges": "0/-1", "above_valence_band_eV": 2.36, "below_conduction_band_eV": 0.32}]}}}, "formation_energy_from_the_elements_in_mid_gap": {"about": "The guest comes from its element at 0 K, and any atom that it replaces returns to its own, so no compound limits their chemical potentials. The Fermi level is in the middle of HSE06's gap, and each method has its own lowest charge there. The elements have r²SCAN's structures and magnetic orders in each method, but for weak moments and moves worth under 0.05 eV, and any change that r²SCAN found in a larger supercell is added in each. Unless it's noted otherwise, the r²SCAN and rev-vdW-DF2 values are VASP's, shifted by our DFT code's difference from it on single points in r²SCAN. The HSE06 value comes from the same code and supercells as its levels, with no dispersion forces. The rev-vdW-DF2 value comes from single points in VASP on r²SCAN's structures and spins, at each charge within 0.5 eV of the lowest in r²SCAN. HSE06's and rev-vdW-DF2's formation energies haven't been checked against measurements.", "r²SCAN": {"program": "VASP, shifted towards our DFT code", "charge": 1, "energy_eV": 2.57}, "HSE06": {"program": "our DFT code", "charge": 1, "energy_eV": 2.65, "by_charge_with_fermi_level_at_valence_band_top_eV": {"+3": 0.09, "+1": 1.59, "0": 3.15, "−1": 5.12}}, "rev-vdW-DF2": {"program": "VASP, shifted towards our DFT code", "charge": 1, "energy_eV": 2.34}, "agreement": {"on_the_sign": "they agree", "spread_eV": 0.31, "spread_as_percent_of_the_mean_size": 12}}, "explaining_quantities": {"about": "These are for the first supercell, and the charges that came out stable, except those whose energy is only an estimate. Each functional relaxes from the last one's structure, and stops once it's predicted to gain under 8 meV more (16 in r²SCAN, after its first step), so distances may be a few hundredths of an Å off its own minimum, or still the last one's. One k-point can split bonds that should be equal, by as much as 6% for a soft centre in a narrow gap, and so a splitting of that size doesn't show a real distortion. A guest's move off its site may be false too. Orbitals are Kohn–Sham ones at the supercell's one k-point, which misses the band edges, and count from that functional's own valence-band top with no correction for the cell's charge, so they aren't transition levels. The nearest atoms needn't all be bonded.", "host_band_edges_on_r²SCAN's_structure_with_the_mean_potentials_aligned": {"r²SCAN": {"valence_band_top_eV": 0.0, "conduction_band_bottom_eV": 1.53}, "HSE06": {"valence_band_top_eV": -0.39, "conduction_band_bottom_eV": 1.72}}, "host_static_permittivity_in_r²SCAN_principal_values": [9.1, 9.1, 9.1], "r²SCAN": {"moments_and_shares": "within VASP's atomic spheres", "by_charge": {"+3": {"nearest_atoms_Å": {"S": [2.3, 2.34, 2.34, 3.07]}, "largest_move_of_a_host_atom_Å": 2.86, "the_cell's_moment_μB": 0, "highest_filled_orbital": {"eV": -0.14, "percent_on_the_guest": 3}, "lowest_empty_orbital": {"eV": 2.17, "percent_on_the_guest": 6}}, "+2": {"nearest_atoms_Å": {"S": [2.26, 2.26], "Cd": [2.71, 3.16]}, "largest_move_of_a_host_atom_Å": 1.54, "the_cell's_moment_μB": 1, "moment_on_the_guest_μB": 0.28, "highest_filled_orbital": {"eV": 0.22, "percent_on_the_guest": 34}, "lowest_empty_orbital": {"eV": 1.02, "percent_on_the_guest": 40}}, "+1": {"nearest_atoms_Å": {"S": [2.32, 2.34], "Cd": [2.52, 3.19]}, "largest_move_of_a_host_atom_Å": 1.38, "the_cell's_moment_μB": 0, "highest_filled_orbital": {"eV": 0.75, "percent_on_the_guest": 34}, "lowest_empty_orbital": {"eV": 2.34, "percent_on_the_guest": 9}}, "0": {"nearest_atoms_Å": {"S": [2.21], "Cd": [2.55, 2.62, 2.84]}, "largest_move_of_a_host_atom_Å": 1.44, "the_cell's_moment_μB": 1, "moment_on_the_guest_μB": 0.28, "highest_filled_orbital": {"eV": 0.92, "percent_on_the_guest": 28}, "lowest_empty_orbital": {"eV": 1.72, "percent_on_the_guest": 41}}, "-1": {"nearest_atoms_Å": {"S": [2.23], "Cd": [2.54, 2.54, 2.59]}, "largest_move_of_a_host_atom_Å": 2.01, "the_cell's_moment_μB": 0, "highest_filled_orbital": {"eV": 1.01, "percent_on_the_guest": 24}, "lowest_empty_orbital": {"eV": 2.52, "percent_on_the_guest": 2}}}}, "HSE06": {"moments_and_shares": "Hirshfeld's and Voronoi's, in our DFT code", "by_charge": {"+3": {"nearest_atoms_Å": {"S": [2.28, 2.31, 2.31, 3.13]}, "largest_move_of_a_host_atom_Å": 2.83, "the_cell's_moment_μB": 0, "highest_filled_orbital": {"eV": -0.09, "percent_on_the_guest": 14}, "lowest_empty_orbital": {"eV": 2.82, "percent_on_the_guest": 4}}, "+1": {"nearest_atoms_Å": {"S": [2.31, 2.33], "Cd": [2.53, 3.18]}, "largest_move_of_a_host_atom_Å": 1.39, "the_cell's_moment_μB": 0, "highest_filled_orbital": {"eV": 0.83, "percent_on_the_guest": 35}, "lowest_empty_orbital": {"eV": 2.96, "percent_on_the_guest": 4}}, "0": {"nearest_atoms_Å": {"S": [2.2], "Cd": [2.56, 2.61, 2.87]}, "largest_move_of_a_host_atom_Å": 1.43, "the_cell's_moment_μB": 1, "moment_on_the_guest_μB": 0.5, "highest_filled_orbital": {"eV": 0.99, "percent_on_the_guest": 31}, "lowest_empty_orbital": {"eV": 2.38, "percent_on_the_guest": 43}}, "-1": {"nearest_atoms_Å": {"S": [2.23], "Cd": [2.55, 2.55, 2.58]}, "largest_move_of_a_host_atom_Å": 2.03, "the_cell's_moment_μB": 0, "highest_filled_orbital": {"eV": 1.1, "percent_on_the_guest": 27}, "lowest_empty_orbital": {"eV": 3.12, "percent_on_the_guest": 1}}}}, "DD-RSH-CAM": {"moments_and_shares": "Hirshfeld's and Voronoi's, in our DFT code", "by_charge": {"+3": {"nearest_atoms_Å": {"S": [2.26, 2.29, 2.3], "Cd": [3.14]}, "largest_move_of_a_host_atom_Å": 2.83, "the_cell's_moment_μB": 0, "highest_filled_orbital": {"eV": -0.02, "percent_on_the_guest": 16}, "lowest_empty_orbital": {"eV": 3.41, "percent_on_the_guest": 4}}, "+1": {"nearest_atoms_Å": {"S": [2.29, 2.32], "Cd": [2.55, 3.18]}, "largest_move_of_a_host_atom_Å": 1.4, "the_cell's_moment_μB": 0, "highest_filled_orbital": {"eV": 0.93, "percent_on_the_guest": 36}, "lowest_empty_orbital": {"eV": 3.57, "percent_on_the_guest": 4}}, "0": {"nearest_atoms_Å": {"S": [2.19], "Cd": [2.57, 2.62, 2.88]}, "largest_move_of_a_host_atom_Å": 1.43, "the_cell's_moment_μB": 1, "moment_on_the_guest_μB": 0.52, "highest_filled_orbital": {"eV": 1.11, "percent_on_the_guest": 33}, "lowest_empty_orbital": {"eV": 3.03, "percent_on_the_guest": 44}}, "-1": {"nearest_atoms_Å": {"S": [2.22], "Cd": [2.56, 2.56, 2.58]}, "largest_move_of_a_host_atom_Å": 2.04, "the_cell's_moment_μB": 0, "highest_filled_orbital": {"percent_on_the_guest": 29}, "lowest_empty_orbital": {"eV": 3.74, "percent_on_the_guest": 1}}}}}, "structure": {"host": {"relaxed_in": "r²SCAN", "relaxed_by": "our DFT code", "cell": {"a": 5.878}, "sites": [["Cd", "4a", 0, 0, 0], ["S", "4c", 0.25, 0.25, 0.25]], "starting_structure": "a measured one from the Crystallography Open Database"}, "defect_in_r²SCAN": {"supercell_vectors_Å": [[-8.816, 0.0, 8.816], [0.0, 8.816, 8.816], [-8.816, 8.816, 0.0]], "the_16_nearest_atoms_from_the_guest_by_charge_Å": {"+3": [["S", -1.38, -1.01, 1.54], ["S", 1.33, 1.41, 1.3], ["S", -1.18, 1.58, -1.27], ["S", 2.14, -1.29, -1.78], ["Cd", 3.13, 0.41, -0.17], ["Cd", -2.71, -2.56, -0.04], ["Cd", 0.17, -2.66, 2.93], ["Cd", -2.7, 0.24, -2.96], ["Cd", 0.32, -2.63, -3.08], ["Cd", -2.81, 0.57, 3.0], ["Cd", -2.69, 3.21, 0.07], ["Cd", 0.28, 3.12, -2.92], ["S", -1.15, -3.96, -1.48], ["Cd", 3.33, -2.89, -0.14], ["Cd", 3.17, 0.15, 3.07], ["Cd", 0.15, 3.34, 2.95]], "+2": [["S", 0.64, -0.61, -2.08], ["S", 0.53, 2.1, 0.65], ["Cd", -2.54, 0.71, -0.63], ["Cd", 2.11, -2.27, -0.6], ["Cd", 2.05, 0.7, 2.33], ["S", -2.95, -0.96, 1.08], ["Cd", -1.01, -2.21, 2.31], ["S", 3.51, -0.72, 0.82], ["S", 0.46, -3.61, 0.79], ["S", 0.46, -0.7, 3.71], ["Cd", 1.97, 3.69, -0.84], ["Cd", 2.01, 0.96, -3.64], ["S", -2.7, 2.38, -2.3], ["Cd", -1.02, -2.16, -3.57], ["Cd", -1.08, 3.69, 2.29], ["S", 3.54, 2.26, -2.16]], "+1": [["S", 2.05, -0.68, -0.86], ["S", -0.79, 2.1, -0.68], ["Cd", 0.66, 0.74, 2.32], ["Cd", 0.47, -2.27, -2.19], ["Cd", -2.27, -2.09, 0.97], ["Cd", -2.4, 0.64, -2.11], ["S", -1.16, -0.91, 2.97], ["S", -0.88, -3.63, -0.52], ["S", -0.94, -0.76, -3.64], ["S", -3.82, -0.73, -0.51], ["Cd", 3.45, -2.13, 0.84], ["Cd", 3.56, 0.97, -2.09], ["Cd", 0.73, 3.67, -2.02], ["S", 2.27, 2.45, 2.77], ["Cd", -2.32, 3.61, 0.91], ["S", 2.0, -3.58, 2.35]], "0": [["S", -1.81, -0.02, 1.26], ["Cd", 0.72, 2.18, -1.12], ["Cd", 1.06, -1.35, 1.97], ["Cd", -2.33, -1.23, -1.07], ["S", 2.22, 0.41, -2.38], ["S", -0.66, -2.59, -2.45], ["S", 2.46, -2.76, 0.4], ["Cd", -2.43, 2.19, 2.18], ["Cd", 3.75, -1.09, -1.03], ["S", 2.22, 3.36, 0.51], ["Cd", 0.8, -1.05, -3.88], ["S", 2.28, 0.35, 3.4], ["Cd", 0.82, -4.07, -1.01], ["S", -0.66, -2.58, 3.37], ["S", -0.78, 3.47, -2.58], ["S", -3.61, 0.4, -2.49]], "-1": [["S", 0.66, 2.04, -0.6], ["Cd", -0.97, -1.19, -2.02], ["Cd", 2.01, -1.21, 0.97], ["Cd", -1.47, 1.52, 1.48], ["S", -2.38, -2.73, -0.45], ["S", 0.47, -2.75, 2.41], ["Cd", 2.38, 1.93, -2.34], ["S", -2.77, -0.19, 2.8], ["S", -2.67, 2.95, -0.3], ["S", 0.31, 2.96, 2.69], ["S", 3.46, 0.2, 2.48], ["S", -2.48, 0.21, -3.46], ["S", 0.45, -2.82, -3.36], ["S", 3.37, -2.83, -0.44], ["Cd", -4.05, -1.55, 1.06], ["Cd", -1.04, -1.56, 4.07]]}}}, "notes": {"on all the methods": ["Charges from +3 to −3 were calculated, in a supercell of 54 atoms whose images lie 12.5 Å apart. There, at one mean-value k-point, away from Γ, VASP relaxed 108 defect structures with PBEsol, and then, with r²SCAN, the best at each charge that the defect held. A relaxation stops, often at its first step in the second functional, once it is predicted to gain under 4 meV more in the first or 8 meV in the second (16 after its first step), and that gain is counted. One that runs out of steps may have up to 50 meV left. The size correction (after Kumagai and Oba) uses a static permittivity of 9.1. Of the structures in PBEsol, 60 began from random places, at charges of +3, +2, +1, 0 and −1. Where PBEsol left other forms near the best there, the lowest few were relaxed in r²SCAN too. Last, eight in PBEsol began from the best structure of a nearby charge. That stage, with its finds carried to nearby charges, lowered the first supercell's own state by 0.21 eV at +3 and 0.20 eV at +1.", "Only its likeliest places and some random ones were calculated, so a lower one may have been missed.", "A guest that takes a host atom's site, and leaves that atom between the others, can count as this defect too, but the search often misses such forms. The values aren't compared with those of the two as separate defects, which may cost less.", "At a charge of +3 it has in effect taken one Cd's site in the first supercell, so the atom without a site is the host's.", "At a charge of −1 it has in effect taken one S's site in the first supercell, so the atom without a site is the host's.", "Only the nearest neighbours are listed, so longer bonds may be left out.", "Every value leaves out spin–orbit coupling, which in r²SCAN narrows the host's gap by 0.02 eV (1%).", "The host was relaxed with its symmetry kept. On a coarser k-mesh that both codes took, VASP's gap with the supercell's PAW files differs from our DFT code's in HSE06 by −0.006 eV (−0.3%), and in DD-RSH-CAM by +0.008 eV (+0.3%).", "DD-RSH-CAM's share of exact exchange comes from the electronic permittivity in r²SCAN, and wasn't made self-consistent. Fitted to the screening in the random-phase approximation on r²SCAN's bands, its inverse range is 1.23 Å⁻¹.", "The search can still miss a lower structure. In 91 settled defects of a random sample, twelve further random starting structures at each charge that they held lowered the least energy at some Fermi level by over 0.1 eV in 11, in r²SCAN's first supercell. The median of those falls was 0.4 eV (17% of the gap), and the largest 1.9 eV. Counting unstable charges too, 27 of 424 states fell by over 0.1 eV. This record's values include no such further random structures.", "At a charge of +3 and +1, the stage with random starts replaced the search's earlier state, for a gain of under 0.5 eV. That earlier state didn't go on to any larger supercell or hybrid, where it could be the lower. ", "To scale any error here, 0.1 eV is 4.7% of this crystal's gap in HSE06. The tests and other runs of ours that the methods' notes cite mostly used earlier builds of the programs."], "on r²SCAN": ["Aligned by the mean electrostatic potential, HSE06's valence-band top lies 0.39 eV below r²SCAN's, and its conduction-band bottom 0.19 eV above r²SCAN's, whose gap is 1.53 eV with the supercell's settings. Unless it is said below, a deep level stays put while those edges move, so its depth changes by that edge's shift.", "With r²SCAN, VASP also relaxed the states that are stable or nearly so in a larger supercell, of 128 atoms whose images lie 16.6 Å apart, and corrected them likewise. That changed their energies by +0.05 eV at +3, −0.08 eV at +2, −0.08 eV at +1, −0.04 eV at 0 and −0.03 eV at −1. The results include those changes, while the structures and the relaxation that follows a capture are the first cell's. Any other charge takes the change of the nearest one that was repeated. Counting from the valence-band top, the first cell alone gave (+3/+1) at 0.77 eV; (+1/0) at 1.45 eV; (0/−1) at 1.88 eV. A still larger cell might move (+3/+2) by up to as much again, either way.", "At a charge of −1, it has 1 S at 2.23 Å and 3 Cd at 2.54 to 2.59 Å, and one S atom has moved 2.0 Å away from it. At a charge of 0, with one unpaired electron and 74% of the atoms' spin on one As and one S, it has 1 S at 2.21 Å and 2 Cd at 2.55 to 2.62 Å, and one S atom has moved 1.4 Å away from it. At a charge of +1, it has 2 S at 2.33 Å and 1 Cd at 2.52 Å, and one Cd atom has moved 1.4 Å away from it. At a charge of +2, with one unpaired electron and 45% of the atoms' spin on one As, it has 2 S at 2.26 Å and 1 Cd at 2.71 Å, and one Cd atom has moved 1.5 Å away from it. At a charge of +3, it has 3 S at 2.30 to 2.34 Å, and one Cd atom has moved 2.9 Å away from it.", "The atoms then move, by 4.4 amu^½ Å in mass-weighted distance, and give 0.45 eV to phonons, so the emission peaks at 0.89 eV. Of that relaxation, 0.13 eV is the correction for the cell's size, mostly for the ions' polarisation beyond it. The motion and its forces are only those within the cell. By the forces that set off that motion, the phonons' mean energy is 30 meV, and so the Huang–Rhys factor is 15. That makes the band 0.27 eV wide at half its height in the cold, and 0.38 eV at 300 K. The two states' parabolas cross 0.44 eV up, which is the classical barrier to capture without light. Any error in HSE06's gap passes into these energies. Stiff modes rule the phonons' mean energy, so the Huang–Rhys factor is a lower bound. In our tests of an earlier version of this method in GaN, emission peaks were 0.15 to 0.9 eV too low, or 4 to 26% of its gap.", "The search stops at a charge of +3, though the defect may have more electrons to lose. So a level may be missing, and the formation energy too high where the Fermi level is low. No sure result came of the search for a distortion that traps an electron at a charge of +1, so a lower state at a charge of 0 may have been missed.", "These further numbers aren't settled. At a charge of 0 the search for a trapped electron found one that is bound by 0.37 eV, but its level reached the gap's other edge, where this method can't follow it. The distortion that traps the electron costs 0.81 eV, so that its light would peak at 0.92 eV.", "The size correction reaches 1.9 eV in the first supercell, so the energy at a charge of +3 is less sure. The charge +2 is stable by only 0.06 eV, which is within this method's error, so it may not be stable at all.", "The chemical potentials rest on energies at 0 K in r²SCAN, by our DFT code, of the elements, the host and any competing phases, each relaxed within its symmetry and searched for lower magnetic states in small cells. Those phases were picked from lists of known and predicted crystals by earlier calculations and learned potentials' estimates, so one may have been missed. Unmeasured cells that seem to be only the host with a little of the guest weren't counted."], "on HSE06": ["Our DFT code then relaxed the perfect cell and five of the defect's structures in HSE06, on the same lattice. The perfect cell's atoms hardly moved. The valence-band top is the perfect cell's highest level, moved by HSE06's step from its k-point to the true top, and the gap of 2.1 eV is HSE06's by our DFT code.", "At each structure's end our DFT code searched for a lower electronic state, with the net spin free. The atoms were held in that search, so it can miss a state that is lower only once they have moved. For the states that count it found none more than 0.03 eV lower.", "With r²SCAN, VASP also relaxed the states that are stable or nearly so in a larger supercell, of 128 atoms whose images lie 16.6 Å apart, and corrected them likewise. That changed their energies by +0.05 eV at +3, −0.08 eV at +2, −0.08 eV at +1, −0.04 eV at 0 and −0.03 eV at −1. HSE06 wasn't run in that cell, and its energies at those charges are given the same changes. A still larger cell might move a level by up to as much again, either way. Any other charge takes the change of the nearest one that was repeated.", "As the Fermi level rises through the gap, the defect's charge goes from +3 to +1, then 0, then −1. (+3/+1) lies 0.75 eV above the valence-band top and 1.36 eV below the conduction-band bottom. It takes more than one electron at once, but there the charge +2 lies 0.02 eV higher, so near that a negative U isn't shown. (+1/0) lies 1.55 eV above the valence-band top and 0.55 eV below the conduction-band bottom. (0/−1) lies 1.97 eV above the valence-band top and 0.13 eV below the conduction-band bottom.", "Counting from the valence-band top, the study from r²SCAN's energies, in the same gap, has (+3/+2) at 0.64 eV; (+2/+1) at 0.77 eV; (+1/0) at 1.49 eV; (0/−1) at 1.89 eV.", "At a charge of −1, it has 1 S at 2.23 Å and 3 Cd at 2.55 to 2.58 Å, and one S atom has moved 2.0 Å away from it. At a charge of 0, with one unpaired electron and 70% of the atoms' spin on one As and one S, it has 1 S at 2.20 Å and 2 Cd at 2.56 to 2.61 Å, and one S atom has moved 1.4 Å away from it. At a charge of +1, it has 2 S at 2.32 Å and 1 Cd at 2.53 Å, and one Cd atom has moved 1.4 Å away from it. At a charge of +3, it has 3 S at 2.28 to 2.31 Å, and one Cd atom has moved 2.8 Å away from it.", "The defect's own relaxation in HSE06 gained 0.03 eV at +3, 0.01 eV at +2, 0.01 eV at +1, 0.01 eV at 0 and 0.01 eV at −1.", "The following capture's numbers are only for information, and aren't settled, since one of its two states isn't counted as stable. Its luminescence isn't settled, since in one parabola the forces would account for under half of the relaxation within the cell (as where a bond forms or breaks, or more rarely where one k-point sets the two states' unlike orientations apart in energy), so these numbers are only for information. Any error in HSE06's gap passes into these energies. So this capture's relaxation probably includes a step from one well to another, which one pair of parabolas doesn't describe, and no phonon energy, Huang–Rhys factor, barrier or width is given. That isn't among the levels above, since the state at a charge of +2 misses being stable by 0.02 eV where it comes nearest. In that state, with one unpaired electron and 44% of the atoms' spin on one As, it has 2 S at 2.26 Å and 1 Cd at 2.74 Å, and one Cd atom has moved 1.6 Å away from it.", "The search stops at a charge of +3, though the defect may have more electrons to lose. So a level may be missing where the Fermi level is low. No sure result came of the search for a distortion that traps an electron at a charge of +1, so a lower state at a charge of 0 may have been missed."], "on DD-RSH-CAM": ["Our DFT code then relaxed the perfect cell and five of the defect's structures in DD-RSH-CAM, on the same lattice. The perfect cell's atoms hardly moved. The valence-band top is the perfect cell's highest level, moved by DD-RSH-CAM's step from its k-point to the true top, and the gap of 2.7 eV is DD-RSH-CAM's by our DFT code. DD-RSH-CAM's share of exact exchange falls from 100% at short range to 18% at long range, which is the inverse of the crystal's electronic permittivity, and is half way between at 0.4 Å.", "At each structure's end our DFT code searched for a lower electronic state, with the net spin free. The atoms were held in that search, so it can miss a state that is lower only once they have moved. For the states that count it found none more than 0.03 eV lower.", "With r²SCAN, VASP also relaxed the states that are stable or nearly so in a larger supercell, of 128 atoms whose images lie 16.6 Å apart, and corrected them likewise. That changed their energies by +0.05 eV at +3, −0.08 eV at +2, −0.08 eV at +1, −0.04 eV at 0 and −0.03 eV at −1. DD-RSH-CAM wasn't run in that cell, and its energies at those charges are given the same changes. A still larger cell might move a level by up to as much again, either way. Any other charge takes the change of the nearest one that was repeated.", "As the Fermi level rises through the gap, the defect's charge goes from +3 to +1, then 0, then −1. (+3/+1) lies 1.13 eV above the valence-band top and 1.55 eV below the conduction-band bottom. It takes more than one electron at once, but there the charge +2 lies 0.04 eV higher, so near that a negative U isn't shown. (+1/0) lies 1.94 eV above the valence-band top and 0.74 eV below the conduction-band bottom. (0/−1) lies 2.36 eV above the valence-band top and 0.32 eV below the conduction-band bottom.", "Counting from the valence-band top, the study from r²SCAN's energies, in HSE06's gap of 2.1 eV, has (+3/+2) at 0.64 eV; (+2/+1) at 0.77 eV; (+1/0) at 1.49 eV; (0/−1) at 1.89 eV.", "At a charge of −1, it has 1 S at 2.22 Å and 3 Cd at 2.57 Å, and one S atom has moved 2.0 Å away from it. At a charge of 0, with one unpaired electron and 52% of the atoms' spin on one As, it has 1 S at 2.19 Å and 2 Cd at 2.57 to 2.62 Å, and one S atom has moved 1.4 Å away from it. At a charge of +1, it has 2 S at 2.31 Å and 1 Cd at 2.55 Å, and one Cd atom has moved 1.4 Å away from it. At a charge of +3, it has 3 S at 2.26 to 2.30 Å, and one Cd atom has moved 2.8 Å away from it.", "The defect's own relaxation in DD-RSH-CAM gained 0.05 eV at +3, 0.02 eV at +2, 0.02 eV at +1, 0.01 eV at 0 and 0.01 eV at −1.", "The following capture's numbers are only for information, and aren't settled, since one of its two states isn't counted as stable. At a charge of +3 the defect can capture an electron from the conduction-band bottom, which frees 1.51 eV. Its luminescence isn't settled, since in one parabola the forces would account for under half of the relaxation within the cell (as where a bond forms or breaks, or more rarely where one k-point sets the two states' unlike orientations apart in energy), so these numbers are only for information. The atoms then move, by 18.9 amu^½ Å in mass-weighted distance, and give 1.20 eV to phonons, so the emission peaks at 0.30 eV. Any error in DD-RSH-CAM's gap passes into these energies. So this capture's relaxation probably includes a step from one well to another, which one pair of parabolas doesn't describe, and no phonon energy, Huang–Rhys factor, barrier or width is given. This capture is at the level (+3/+2), 1.17 eV above the valence-band top and 1.51 eV below the conduction-band bottom. That isn't among the levels above, since the state at a charge of +2 misses being stable by 0.04 eV where it comes nearest. In that state, with one unpaired electron and 45% of the atoms' spin on one As, it has 2 S at 2.24 Å, and one Cd atom has moved 1.6 Å away from it.", "The search stops at a charge of +3, though the defect may have more electrons to lose. So a level may be missing where the Fermi level is low. No sure result came of the search for a distortion that traps an electron at a charge of +1, so a lower state at a charge of 0 may have been missed."]}, "run_times": ["HSE06 single point, with a search for lower states, in our DFT code, 2 runs (54 to 55 atoms): 143 to 500 s each on 8 vCPUs (AMD EPYC, Intel Xeon).", "HSE06 relaxation, with a search for lower states, in our DFT code, 7 runs (54 to 55 atoms): 67 to 1,394 s each on 8 vCPUs (AMD EPYC, Intel Xeon).", "HSE06 band edges of the host in our DFT code (2 atoms): 5 s on 16 vCPUs (AMD EPYC).", "DD-RSH-CAM single point, with a search for lower states, in our DFT code, 2 runs (54 to 55 atoms): 201 to 1,150 s each on 8 vCPUs (AMD EPYC, Intel Xeon).", "DD-RSH-CAM relaxation, with a search for lower states, in our DFT code, 7 runs (54 to 55 atoms): 152 to 1,257 s each on 8 vCPUs (AMD EPYC, Intel Xeon).", "DD-RSH-CAM band edges of the host in our DFT code (2 atoms): 7 s on 16 vCPUs (AMD EPYC).", "HSE06 single point of a reference in our DFT code (2 atoms): 28 s on 8 vCPUs (AMD EPYC).", "r²SCAN single point, with a search for lower states, in our DFT code, 6 runs (54 to 55 atoms): 43 to 103 s each on 8 vCPUs (AMD EPYC, Intel Xeon).", "r²SCAN single point of a reference in our DFT code (2 atoms): 5 s on 8 vCPUs (AMD EPYC).", "G₀W₀ of the host in our DFT code (2 atoms): 7 s on 16 vCPUs (AMD EPYC).", "G₀W₀ of a doped supercell in our DFT code, 3 runs (55 atoms): 82 to 238 s each on 16 vCPUs (Intel Xeon)."]}